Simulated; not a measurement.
{"formula": "SrCa2GaO", "space_group": "P4/mmm", "property": "Bader charges", "method": {"name": "r²SCAN, with Bader's analysis of the density", "program": "our DFT code", "known_error": "In our tests on over 100 crystals, our DFT code's and VASP's mean charges of an element differed by 0.01 e in the median, and by about 0.3 e at most, in perchlorates, where our DFT code's match a calculation with all the electrons."}, "notes": ["A Bader charge is not an oxidation state: in a salt it's usually smaller, and in an alloy it also counts how the atoms share the space.", "Our own script averages the atoms' charges, and gives any maximum of the density on a bond between two like atoms of a non-metal or metalloid to those atoms.", "Electrons between the atoms, as in an electride, count as an atom's unless the density has a maximum there."], "values": {"mean_charges_e": {"Sr": 1.29, "Ca": 1.33, "Ga": -2.38, "O": -1.57}, "mean_basin_volumes_Å3": {"Sr": 19.9, "Ca": 15.5, "Ga": 50.2, "O": 16.4}}, "structure": {"cell": {"a": 4.762, "c": 5.176}, "sites": [["Sr", "1a", 0, 0, 0], ["Ca", "2e", 0, 0.5, 0.5], ["Ga", "1c", 0.5, 0.5, 0], ["O", "1b", 0, 0, 0.5]], "relaxed_in": "r²SCAN", "starting_structure": "a calculated one from the Alexandria database"}, "ground_state": {"method": "r²SCAN", "program": "our DFT code", "energy_above_hull_meV_per_atom": 61, "magnetic_order": "none"}, "run_times": {"this_property": ["Our DFT code, r²SCAN single point with Bader charges (5 atoms, 768 k-points): 12 s on 4 vCPUs (AMD EPYC)."]}}